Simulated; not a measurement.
{"formula": "Sr2CrZrO6", "space_group": "I4/m", "property": "dielectric response", "method": {"name": "r²SCAN+U (U = 1 eV on Cr) finite displacements for the vibrations and the Born charges, by forces and Berry phases, and HSE06 perturbation theory for the electronic permittivity, at 0 K, in its magnetic order and averaged over that order's domains", "program": "dft", "known_error": "In our tests of this method on magnetic insulators in which HSE06 gave a value, most of them with a U, the electronic permittivity was typically 5% from the measured one (12 crystals, whose mean errors reached 10%), and the static one typically 7% (15, many measured at room temperature, whose mean errors reached 21%)."}, "notes": ["Perturbation theory here doesn't take r²SCAN with spin, so the electronic permittivity is HSE06's, on the same structure.", "The indices and the reflectance, at normal incidence, hold well below the gap and above the vibrations, and the polarisability is by Clausius and Mossotti's relation. A single permittivity is a mean over directions, and the single index and the reflectance follow from the mean electronic permittivity. The principal indices are listed lowest first, and the birefringence is their spread.", "Tensors have x along a and y in the plane of a and b, and a Born tensor is that of the atom at its site's listed position, with a row for each direction of the field. An element's sites are numbered in the structure's order.", "The listed frequencies are harmonic, at Γ and transverse, with each degenerate set given once. Stability away from Γ wasn't calculated.", "The remaining notes are on the crystal's structure and ground state.", "r²SCAN+U can choose the wrong magnetic order, or give one to a crystal that really has none.", "With a U, an order of the d orbitals can distort a crystal far more than it really does."], "caution": "Some of these results are doubtful; see the notes after them.", "structure": {"cell": {"a": 5.556, "c": 8.095}, "sites": [["Sr", "4d", 0, 0.5, 0.25], ["Cr", "2a", 0, 0, 0], ["Zr", "2b", 0, 0, 0.5], ["O", "4e", 0, 0, 0.2442], ["O", "8h", 0.201, 0.2748, 0]], "relaxed_in": "r²SCAN+U (U = 1 eV on Cr)", "starting_structure": "a calculated one from the Materials Project"}, "values": {"static_permittivity": 48.4, "electronic_permittivity": 4.96, "ionic_permittivity": 43.5, "refractive_index": 2.23, "principal_refractive_indices": [2.145, 2.268, 2.268], "birefringence": 0.122, "reflectance_below_the_gap": 0.145, "electronic_polarisability_Å3_per_formula_unit": 17.0, "static_permittivity_tensor": [[62.2, 0, 0], [0, 62.2, 0], [0, 0, 20.9]], "electronic_permittivity_tensor": [[5.14, 0, 0], [0, 5.14, 0], [0, 0, 4.6]], "born_charges_e": [{"site": "Sr", "mean": 2.51, "tensor": [[2.48, 0.01, 0], [-0.01, 2.48, 0], [0, 0, 2.56]]}, {"site": "Cr", "mean": 5.94, "tensor": [[6.67, 0.3, 0], [-0.3, 6.67, 0], [0, 0, 4.49]]}, {"site": "Zr", "mean": 6.8, "tensor": [[7.04, -0.55, 0], [0.55, 7.04, 0], [0, 0, 6.32]]}, {"site": "O1", "mean": -2.71, "tensor": [[-1.76, 0.01, 0], [-0.01, -1.76, 0], [0, 0, -4.62]]}, {"site": "O2", "mean": -3.08, "tensor": [[-3.69, -1.66, 0], [-1.76, -3.89, 0], [0, 0, -1.67]]}], "infrared_active_frequencies_cm-1": [137, 168, 179, 280, 290, 387, 396, 533, 533], "permittivity_that_each_adds": [13.3, 1.4, 20.3, 1.89, 2.45, 1.01, 0.98, 1.56, 0.6], "other_optical_frequencies_cm-1": [64, 139, 145, 175, 304, 415, 437, 515, 589, 814], "highest_polar_longitudinal_frequency_cm-1": 788}, "ground_state": {"method": "r²SCAN+U", "program": "dft", "energy_above_hull_meV_per_atom": 25, "magnetic_order": "antiferromagnetic"}, "notes_on_the_results": {"notes": ["Of the 43.5 that the ions add to the mean permittivity, 20.3 comes from the vibration at 179 cm⁻¹ (kinetic energy 54% O, 30% Zr and 12% Cr) and 13.3 from that at 137 cm⁻¹ (53% Sr and 36% O). The polar vibrations' mean frequency, weighted by what each adds and taken over inverse squares, is 172 cm⁻¹.", "The lowest optical vibration's kinetic energy is 92% O, and the highest one's 100% O.", "Where the gap without exact exchange is narrow or closed, as it is here, HSE06's electronic permittivity can be far off.", "Whether it has a gap depends on its magnetic state, since it is a metal in at least one other that was tried.", "The structure's symmetry forbids piezoelectricity.", "A comparison in PBEsol, with a U of 2.8 eV on Cr, on the crystal relaxed again, gave no result. In PBEsol+U the least direct gap is only 0.29 eV, under our limit of 0.3 eV, below which the response to a field may not be converged. That relaxation, and any run in PBEsol with phonons or Berry phases, count in this record's times, but not in its values.", "The remaining notes are on the crystal's structure and ground state.", "The crystal's relaxation began in space group I4/mmm with 10 atoms in the primitive cell, and didn't keep that symmetry.", "Against the structure on which the magnetic orders were first compared, the lowest one's relaxation strains the crystal by up to 1.6% and shifts atoms by up to 0.21 Å.", "In our tests on oxides of tetravalent or pentavalent Cr, so narrow a gap in r²SCAN with a U was typically a quarter of HSE06's. So it may be several times too narrow, though the only one that we could set against measurement was too wide."]}, "run_times": {"this_property": ["r²SCAN+U finite-difference Γ-point phonons with their ground state (20 atoms, 150 k-points, spin-polarised): 34 min on 16 vCPUs (Intel Xeon).", "r²SCAN+U single point with Berry-phase polarisation, 31 runs (20 atoms, 245 k-points, spin-polarised): 17 s to 2.9 min each on 16 vCPUs, summing to 43 min.", "HSE06 single point (20 atoms, 36 k-points, spin-polarised): 19 min on 16 vCPUs (Intel Xeon).", "HSE06 DFPT permittivity and Born charges with their ground state (20 atoms, 36 k-points, further k-points of its own for the field's response, spin-polarised): 35 min on 32 vCPUs (Intel Xeon).", "PBEsol+U single point, 10 runs (20 atoms, spin-polarised): from 12 s (24 k-points, light settings) to 41 s (36 k-points) on 4 vCPUs (Intel Xeon), summing to 3.8 min.", "PBEsol+U single point (20 atoms, 192 k-points, spin-polarised): 29 s on 16 vCPUs (Intel Xeon).", "PBEsol+U search for the lowest filling of the orbitals, 2 runs (20 atoms, 12 k-points, spin-polarised, light settings): 7 s to 2.3 min each on 4 vCPUs (Intel Xeon).", "PBEsol+U relaxation, 2 runs (20 atoms, spin-polarised): 20 s (72 k-points, 9 steps) and 26 s (150 k-points, 2 steps) on 16 vCPUs.", "PBEsol+U single point with band energies, 3 runs (20 atoms, 150 k-points, spin-polarised): from 12 s (bands at 15 k-points) to 31 s (bands at 30 k-points) on 16 vCPUs, summing to 61 s.", "Together these used 45 vCPU-hours."]}}